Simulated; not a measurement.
{"formula": "Ba2Zn3GaGe4", "space_group": "P-4m2", "property": "plasma frequency and Fermi velocity", "method": {"name": "r²SCAN", "program": "The DFT code and BoltzTraP2 26.3.1", "known_error": "In our tests on 28 metals, its plasma frequencies missed the measured ones by 13% in the median and were mostly too high, most of all in the magnets Fe and FeSn, at 1.7 and 2.6 times the measured."}, "notes": ["BoltzTraP2 interpolated the bands from 234 irreducible k-points. The sums over the Fermi surface are at 300 K, without spin–orbit coupling. The plasma frequency is Drude's, unscreened. All electrons are taken to have one mean free path λ, which isn't calculated. Correlations that make electrons heavier are left out."], "values": {"plasma_frequency_eV": 4.04, "rms_fermi_velocity_1e5_m_per_s": 8.46, "resistivity_times_mean_free_path_1e-16_ohm_m2": 31.7, "lowest_plasma_frequency_eV": 0.9, "highest_plasma_frequency_eV": 4.91, "resistivity_times_mean_free_path_along_best_axis_1e-16_ohm_m2": 22.1, "resistivity_times_mean_free_path_along_worst_axis_1e-16_ohm_m2": 251}, "structure": {"cell": {"a": 4.547, "c": 10.573}, "sites": [["Ba", "2g", 0, 0.5, 0.2508], ["Zn", "1a", 0, 0, 0], ["Zn", "2g", 0, 0.5, 0.6251], ["Ga", "1b", 0.5, 0.5, 0], ["Ge", "1c", 0.5, 0.5, 0.5], ["Ge", "1d", 0, 0, 0.5], ["Ge", "2g", 0, 0.5, 0.8696]], "relaxed_in": "r²SCAN", "starting_structure": "a calculated one from the Alexandria database"}, "ground_state": {"method": "r²SCAN", "program": "dft", "energy_above_hull_meV_per_atom": 20, "magnetic_order": "none"}, "notes_on_the_results": {"notes": ["The plasma frequency is 4.91 eV in the ab plane and 0.90 along c, with a root mean square of 4.04. On their own k-mesh, these sums have 0.19 states per eV and atom at the Fermi level.", "The resistivity times λ is 22.1 × 10⁻¹⁶ Ω m² in the ab plane and 251 along c, with a harmonic mean of 31.7."]}, "run_times": {"this_property": ["r²SCAN single point with band energies (10 atoms, 196 k-points, bands at 42 k-points): 24 s on 4 vCPUs (Intel Xeon).", "r²SCAN single point with band energies, 4 runs (10 atoms, 196 k-points): from 14 s (bands at 105 k-points) to 32 s (bands at 320 k-points) on 16 vCPUs (AMD EPYC), summing to 91 s.", "BoltzTraP2, band interpolation and Boltzmann transport, 3 runs (10 atoms, 6 bands): from 7 s (42 irreducible k-points) to 12 s (234 irreducible k-points) on 4 vCPUs (AMD EPYC), summing to 27 s.", "Together these used 28 vCPU-minutes."]}}